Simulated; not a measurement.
{"formula": "LaYO2(O2)", "space_group": "Cm", "property": "relaxed structure and formation energy", "method": {"name": "r²SCAN", "program": "dft", "known_error": "On oxides and halides in our tests, it missed measured formation enthalpies by 0.07 eV per atom and volumes by 1% on average. Its competing phases and elements may have used one too. Put on one zero, their energies agreed within 0.13 meV per atom in nine of ten, but about one magnetic run in fifty ended in another state."}, "notes": ["A learned potential took the relaxation's first steps, and DFT finished it. No distortion of lower symmetry was looked for, except any that an order of spins or orbitals brings, so the crystal may be unstable against one.", "The hull is built from a list of measured and predicted phases of these elements, in the same method. Most of those were relaxed by a learned potential and then loosely by DFT, which in a few left the potential's cell as it was.", "In our tests the cohesive energies of 22 transition metals missed by 0.4 eV per atom on average, and a compound carries its elements' errors in proportion.", "A label such as O1 counts that element's sites, in the structure's order.", "The formation energy is relative to double hcp La, hcp Y (ferromagnetic in r²SCAN, unlike the real metal; the moments lower that metal by about 40 meV per Y atom) and O₂ molecules.", "Our list of phases has no other structure of this formula, so none was compared.", "The gap in r²SCAN is typically 20 to 30% too narrow, by our tests."], "structure": {"cell": {"a": 6.66, "b": 3.981, "c": 6.462, "beta": 98.01}, "sites": [["La", "2a", 0, 0, 0], ["Y", "2a", 0.398, 0, 0.4614], ["O", "2a", 0.0522, 0, 0.387], ["O", "2a", 0.3546, 0, 0.1062], ["O", "2a", 0.624, 0, 0.7869], ["O", "2a", 0.7826, 0, 0.6462]], "relaxed_in": "r²SCAN", "before_relaxation": {"source": "a calculated one from the Alexandria database", "space_group": "Cm", "cell": {"a": 6.716, "b": 3.997, "c": 6.501, "beta": 97.85}, "sites": [["La", "2a", 0, 0, 0], ["Y", "2a", 0.3954, 0, 0.4604], ["O", "2a", 0.0511, 0, 0.3853], ["O", "2a", 0.3531, 0, 0.1043], ["O", "2a", 0.623, 0, 0.7869], ["O", "2a", 0.7852, 0, 0.648]]}}, "values": {"formation_energy_eV_per_atom": -3.157, "energy_above_hull_meV_per_atom": 28, "cohesive_energy_eV_per_atom": 6.39, "band_gap_eV": 4.11, "gap_is_direct": false, "least_direct_gap_eV": 4.36, "density_g_per_cm3": 5.71, "volume_Å3_per_atom": 14.14, "magnetic_order": "none", "dimensions_of_bonding": 3, "is_polar": true, "nearest_neighbours_Å": {"O–O": 1.49, "Y–O": 2.27, "La–O": 2.36}, "neighbours": {"La": "8 O at 2.36 to 2.68 Å", "Y": "8 O at 2.27 to 2.67 Å [distorted YO₈ cube]", "O1": "3 Y (1 at 2.29 and 2 at 2.32 Å) and 1 La at 2.48 Å", "O2": "1 Y at 2.27 Å and 3 La (2 at 2.36 and 1 at 2.37 Å)", "O3": "1 O at 1.49 Å, 1 Y at 2.41 Å and 3 La (2 at 2.62 and 1 at 2.68 Å)", "O4": "1 O at 1.49 Å, 3 Y (2 at 2.50 and 1 at 2.67 Å) and 1 La at 2.53 Å"}, "shortest_distances_of_other_pairs_Å": {"La–Y": 3.7, "La–La": 3.88, "Y–Y": 3.88}, "lowest_mixture_of_other_formulas": [{"formula": "La2O2(O2)", "space_group": "C2/m", "share_of_atoms": 0.5, "formation_energy_eV_per_atom": -3.141, "structure_is_by_analogy": true}, {"formula": "Y2O3", "space_group": "Ia-3", "share_of_atoms": 0.417, "formation_energy_eV_per_atom": -3.871, "structure_is_from": "the Materials Project"}, {"formula": "O2", "space_group": "C2/m", "share_of_atoms": 0.083, "formation_energy_eV_per_atom": -0.028, "structure_is_from": "the Materials Project"}], "energy_above_that_mixture_meV_per_atom": 28}, "notes_on_the_results": {"notes": ["Through its 8 O, La shares edges with 6 La and 6 Y. Through its 8 O, Y shares edges with 6 La and 6 Y.", "The relaxed crystal is itself among the listed phases, one from OQMD.", "No moments survive from a start with parallel spins.", "The band gap is indirect, from the zone-boundary point k = (0.5, 0.5, −0.5) to a point near k = (0.16, 0, −0.35). The least direct gap lies at the zone-boundary point k = (1, 0, −0.5). Here k is in the reciprocal axes of the conventional cell."]}, "run_times": {"relaxation_and_ground_state": ["The learned potential PET-MAD, first guess at the structure, which DFT may not use (6 atoms): 11 s on 4 vCPUs (AMD EPYC).", "r²SCAN single point, 2 runs (6 atoms): 7 s (108 k-points, spin-polarised) and 8 s (500 k-points) on 4 vCPUs (AMD EPYC).", "r²SCAN relaxation (6 atoms, 108 k-points, 7 steps): 9 s on 4 vCPUs (AMD EPYC 9R45).", "r²SCAN single point with band energies, 3 runs (6 atoms, 108 k-points): from 6 s (bands at 20 k-points) to 17 s (bands at 196 k-points) on 4 vCPUs, summing to 33 s.", "Together these used 4.5 vCPU-minutes."]}}